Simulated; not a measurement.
{"formula": "V7Fe6", "space_group": "R-3m", "property": "Bader charges", "method": {"name": "r²SCAN, with Bader's analysis of the density", "program": "our DFT code", "known_error": "In our tests on over 100 crystals, our DFT code's and VASP's mean charges of an element differed by 0.01 e in the median, and by about 0.3 e at most, in perchlorates, where our DFT code's match a calculation with all the electrons."}, "notes": ["Sites are numbered by element in the order of the structure's list, and are given only where an element's atoms differ by 0.05 e or more.", "A Bader charge is not an oxidation state: in a salt it's usually smaller, and in an alloy it also counts how the atoms share the space.", "Our own script averages the atoms' charges, and gives any maximum of the density on a bond between two like atoms of a non-metal or metalloid to those atoms.", "Electrons between the atoms, as in an electride, count as an atom's unless the density has a maximum there.", "The remaining notes are on the crystal's structure and ground state.", "r²SCAN puts the magnetic metals Cr, Fe and Co too low in energy beside many of their compounds, so one that has been made can seem unstable, most of all where that element is among its competing phases.", "r²SCAN can give a metal moments that are too large, or that the real one lacks, and can choose the wrong order."], "caution": "The crystal's structure or ground state is in some doubt; see the notes after the results.", "values": {"mean_charges_e": {"V": 0.64, "Fe": -0.75}, "charges_of_unlike_sites_e": {"V1": 0.46, "V2": 0.66, "V3": 0.8, "V4": 0.56}, "mean_basin_volumes_Å3": {"V": 11.5, "Fe": 13.3}}, "structure": {"cell": {"a": 4.685, "c": 25.287}, "sites": [["V", "3a", 0, 0, 0], ["V", "6c", 0, 0, 0.1665], ["V", "6c", 0, 0, 0.3508], ["V", "6c", 0, 0, 0.4547], ["Fe", "18h", 0.1637, 0.8363, 0.7443]], "relaxed_in": "r²SCAN", "starting_structure": "a guess, made by putting other elements into another crystal's structure, and relaxing or resizing it with learned potentials"}, "ground_state": {"method": "r²SCAN", "program": "our DFT code", "energy_above_hull_meV_per_atom": 107, "magnetic_order": "ferrimagnetic", "kind_of_order_is_decided_in_this_method": false}, "notes_on_the_results": {"notes": ["The remaining notes are on the crystal's structure and ground state.", "The magnetic order is undecided, since the lowest states are too close to rank with confidence."]}, "run_times": {"this_property": ["Our DFT code, r²SCAN single point with Bader charges (13 atoms, 578 k-points, spin-polarised): 41 s on 16 vCPUs (AMD EPYC)."]}}